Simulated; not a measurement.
{"title": "GeH₃* → GeH₂* + H*, at the two atoms of one dimer (Si–GeH₃ and Si–H) on Si(001)-2×1, with one Ge atom in the nearest like top site that isn't bonded to the site", "sort": "decomposition of an adsorbed fragment", "process": "epitaxy on Si from the vapour, or its doping, pretreatment or contamination", "equation": "GeH₃* → GeH₂* + H*", "surface": "Si(001)-2×1, with one Ge atom in the nearest like top site that isn't bonded to the site: rows of dimers, eight to a cell. It is clean but for the reacting site. The site is the two atoms of one dimer (Si and Si), of which the first bears GeH₃ and the second H. In the equation, * marks a group on the surface.", "series": [{"series": "decomposition of an adsorbed fragment, as a guest atom changes (reaction: GeH₃* → GeH₂* + H*; crystal: Si; face: (001)-2×1; cover of the other sites: none; other atom's group: H; at the two atoms of one dimer (Si–GeH₃ and Si–H))", "what_changes": "a guest atom", "here": "with one Ge atom in the nearest like top site that isn't bonded to the site"}, {"series": "decomposition of an adsorbed fragment, as the reaction changes (crystal: Si; face: (001)-2×1; cover of the other sites: none; site: the two atoms of one dimer; other atom's group: H; a guest atom: with one Ge atom in the nearest like top site that isn't bonded to the site)", "what_changes": "the reaction", "here": "GeH₃* → GeH₂* + H*, at the two atoms of one dimer (Si–GeH₃ and Si–H)"}], "method": {"slab": "The slab has 7 atomic layers, and was built at the bulk's r²SCAN+rVV10 lattice constants. Its lowest two layers are held, as is the underside's ending of H. The top's reconstruction and cover were chosen, and weren't tested against others. For this record DFT relaxed all but the 64 held atoms of the slab's 149 (Ge₂Si₁₁₁H₃₆), in a periodic cell of 15.37 by 15.37 Å at 90° (2.36 nm²) that is 25 Å high.", "dft": "Plane-wave PAW DFT in our DFT code, with a cutoff of 510 eV (around which the plane waves fade out), the single k-point (0.25, 0.25), Gaussian smearing of 0.02 eV and a dipole correction. Structures were converged on r²SCAN+rVV10's own forces, to 0.03 eV/Å unless a doubt says otherwise, by our optimiser, in which a learned potential only chooses the next point. Each energy is then a single point with a search for lower electronic states, magnetic ones included. The values in HSE06-D3(BJ), rev-vdW-DF2 and RPBE are such single points on r²SCAN+rVV10's structures, and not those methods' own minima or saddles. RPBE has no dispersion term, so can put a state that dispersion binds, as it does a large adsorbed molecule, far too high.", "search": "Paths were searched with the potential PET-MAD (PET-MAD-S 1.6, learned from r²SCAN without spin), with D3(BJ) added. From 13 choices of reacting atoms it relaxed 127 poses with the bonds half made, tried to climb from 20 of them to saddles, and drove the bonds from 10 other starts, and found 9 paths, repeats included. The choices were of these sorts: the group's H moves to a surface Ge atom that is two bonds from its site, and its Ge atom bonds to a surface Si atom that is bonded to its site; the group's H moves to a surface Ge atom that is two bonds from its site, and its Ge atom bonds to a surface Si atom that is two bonds from its site; the group's H moves to a surface Ge atom that is two bonds from its site, and its Ge atom bonds to a surface Si atom that is three or more bonds from its site; the group's H moves to a surface Si atom that is two bonds from its site, and its Ge atom bonds to a surface Si atom that is bonded to its site; the group's H moves to a surface Si atom that is two bonds from its site, and its Ge atom bonds to a surface Ge atom that is two bonds from its site; the group's H moves to a surface Si atom that is two bonds from its site, and its Ge atom bonds to a surface Si atom that is three or more bonds from its site; the group's H moves to a surface Si atom that is three or more bonds from its site, and its Ge atom bonds to a surface Si atom that is bonded to its site; the group's H moves to a surface Si atom that is three or more bonds from its site, and its Ge atom bonds to a surface Ge atom that is two bonds from its site; and 2 more. 3 of the lowest paths were then tried in DFT. The record gives one that runs downhill from the gas if there is one, and otherwise the lowest, preferring those without side reactions. Each saddle has a negative curvature in DFT, and was followed down on both sides. A lower path, or another reaction altogether, may exist.", "zero_point_terms": "They are harmonic, from the vibrations of 13 atoms at and around the reacting bonds, with all the others held. Each is for r²SCAN+rVV10's own states, and needn't suit a method whose value is between others.", "warnings": "The optimiser's points go through the program's interface for dynamics, which can warn of a trajectory's energy whenever the search jumps to an unrelated structure. A real change of electronic state at a given structure shows against its single point, and is then listed as a doubt."}, "known_errors": ["This sort of step missed our check against measurements. Against a barrier that we estimated from the measured lifetime of SiH₃ on Si(001) and an assumed prefactor, with zero-point terms added and the lowest of our mechanisms, r²SCAN+rVV10 was 0.34 eV too low (36% of its size). On the same structures the error was 0.34 eV (37%) in HSE06-D3(BJ), 0.53 eV (56%) in rev-vdW-DF2, 0.40 eV (43%) in RPBE.", "In 94 random steps of this kind, a second search with two to four times the tries found a path more than 0.1 eV lower, or one with no barrier, in 6, where barriers averaged 1.0 eV. Six slower ones hadn't ended, and neither search can find a mechanism that wasn't among its routes.", "On our structures, mostly of non-metals, VASP's single points repeated 133 of r²SCAN+rVV10's barriers to 0.008 eV on average (1% of their mean size), and 159 reaction energies to 0.012 eV (1%). A finer k-mesh moved such values by under 0.01 eV on average (under 1%), and by 0.17 eV at most.", "Energies are electronic ones, extrapolated to no smearing, with no zero-point, thermal or entropy terms and no spin–orbit coupling. They hold for this slab and coverage, and the slab's size wasn't varied for this case."], "doubts": ["Some of these results are doubtful; see the notes after them."], "reacting_bonds": {"site_and_mechanism": "the group's H moves to a surface Si atom that is three or more bonds from its site, and its Ge atom bonds to a surface Ge atom that is two bonds from its site", "bonds_to_form": ["H147–Si10", "Ge146–Ge7"], "bonds_to_break": ["Ge146–H147"]}, "outcome": "Two saddles were found on the path.", "values": [{"quantity": "barrier", "definition": "The energy of saddle 1 less that of the surface before the step. It's the path's largest rise from a minimum to a later saddle. The path itself starts 0.12 eV above the latter, and no barrier between those two was calculated.", "eV": {"r²SCAN+rVV10": 0.65, "HSE06-D3(BJ)": 0.79, "rev-vdW-DF2": 0.76, "RPBE": 0.86}, "agreement": "The slab's 3 methods with dispersion span 0.14 eV, or 22% of r²SCAN+rVV10's value.", "zero_point_term_to_add_eV": {"r²SCAN+rVV10": -0.11}}, {"quantity": "reverse barrier", "definition": "The energy of saddle 1 less that of the path's end. It's the largest such rise on the way back from the path's end.", "eV": {"r²SCAN+rVV10": 1.24, "HSE06-D3(BJ)": 1.24, "rev-vdW-DF2": 0.99, "RPBE": 1.01}, "agreement": "The slab's 3 methods with dispersion span 0.25 eV, or 20% of r²SCAN+rVV10's value.", "zero_point_term_to_add_eV": {"r²SCAN+rVV10": -0.12}}, {"quantity": "reaction energy", "definition": "The energy of the path's end less that of the surface before the step. It's negative where the step releases energy. The product is the minimum in which this path ends, and may not be the lowest.", "eV": {"r²SCAN+rVV10": -0.58, "HSE06-D3(BJ)": -0.45, "rev-vdW-DF2": -0.23, "RPBE": -0.14}, "agreement": "The slab's 3 methods with dispersion agree on the sign, and span 0.35 eV, or 60% of r²SCAN+rVV10's value. RPBE, without dispersion, has the same sign as r²SCAN+rVV10.", "zero_point_term_to_add_eV": {"r²SCAN+rVV10": 0.01}}, {"quantity": "reaction energy to the lowest product found", "definition": "The same equation's energy, to the lowest product of a separate search over sites and conformers, which was built by rule and relaxed by DFT. No path to that product was calculated. This case's series take this value. Its route or site, before it relaxed: the group's Ge atom bridges to a Si atom of the next dimer along the row, and what it loses takes that dimer's other atom. In it Si15 is bonded to Si27, Si16, Si31 and Ge146; Si16 is bonded to H147, Si28, Si32 and Si15; Ge146 is bonded to H149, H148, Si15 and Si11; H147 is bonded to Si16. Its total moment in r²SCAN+rVV10 is 0.0 μB, unlike that of the path's end.", "eV": {"r²SCAN+rVV10": -1.05, "HSE06-D3(BJ)": -0.97, "rev-vdW-DF2": -0.94, "RPBE": -0.87}, "agreement": "The slab's 3 methods with dispersion agree on the sign, and span 0.11 eV, or 10% of r²SCAN+rVV10's value. RPBE, without dispersion, has the same sign as r²SCAN+rVV10."}], "rate_constants": {"about": "log₁₀ of rates in s⁻¹ over one saddle at one site, by harmonic transition-state theory. Each takes its method's energies, and r²SCAN+rVV10's quantum vibrations of the atoms that the zero-point terms cover, with those under 50 cm⁻¹ raised to that. The spread is that of the methods with dispersion. It isn't the whole error, since tunnelling, other paths, anharmonic motion and the other atoms' entropy are left out. None is given where a barrier is too low for the theory, or from a molecule that the method binds by under 3kT. They haven't been checked against measurements, and aren't rates of growth or etching.", "tables": [{"of": "From the surface before the step over saddle 1.", "rates": [{"celsius": 400, "log10_per_second": {"r²SCAN+rVV10": 8.3, "HSE06-D3(BJ)": 7.3, "rev-vdW-DF2": 7.5, "RPBE": 6.7}, "spread_in_decades": 1.0}, {"celsius": 600, "log10_per_second": {"r²SCAN+rVV10": 9.3, "HSE06-D3(BJ)": 8.5, "rev-vdW-DF2": 8.7, "RPBE": 8.1}, "spread_in_decades": 0.8}, {"celsius": 800, "log10_per_second": {"r²SCAN+rVV10": 9.9, "HSE06-D3(BJ)": 9.3, "rev-vdW-DF2": 9.4, "RPBE": 9.0}, "spread_in_decades": 0.6}, {"celsius": 1000, "log10_per_second": {"r²SCAN+rVV10": 10.4, "HSE06-D3(BJ)": 9.8, "rev-vdW-DF2": 9.9, "RPBE": 9.6}, "spread_in_decades": 0.6}]}, {"of": "Backwards from the path's end over saddle 1.", "rates": [{"celsius": 400, "log10_per_second": {"r²SCAN+rVV10": 5.2, "HSE06-D3(BJ)": 5.1, "rev-vdW-DF2": 7.0, "RPBE": 6.9}, "spread_in_decades": 1.9}, {"celsius": 600, "log10_per_second": {"r²SCAN+rVV10": 7.2, "HSE06-D3(BJ)": 7.1, "rev-vdW-DF2": 8.6, "RPBE": 8.5}, "spread_in_decades": 1.5}, {"celsius": 800, "log10_per_second": {"r²SCAN+rVV10": 8.5, "HSE06-D3(BJ)": 8.4, "rev-vdW-DF2": 9.6, "RPBE": 9.5}, "spread_in_decades": 1.2}, {"celsius": 1000, "log10_per_second": {"r²SCAN+rVV10": 9.3, "HSE06-D3(BJ)": 9.3, "rev-vdW-DF2": 10.3, "RPBE": 10.3}, "spread_in_decades": 1.0}]}]}, "notes": ["Where two minima follow each other on the path, the saddle between them wasn't located. They can differ in conformation or in bonding.", "HSE06-D3(BJ)'s values are less sure, since the program warned of the surface before the step, saddle 1, saddle 2 and the path's end (dispersion reference change)."], "states": {"about": "All of these are r²SCAN+rVV10's, unless a key names another method. An atom's number is its place in the cell, and a bonded neighbour is any atom within about 1.3 times the sum of the covalent radii, which at a saddle can be a mere contact. Energies count from the surface before the step, with any arriving gas far away. An imaginary wavenumber is from DFT's curvature along a direction that the optimiser's model gave, so its size is a lower limit. Stiff vibrations are the harmonic ones above 1300 cm⁻¹, of the atoms around the reacting bonds alone. Bader's charges are left out where their basins were doubtful, and on a slab with covalent bonds between like atoms, where their signs can mislead. Löwdin's are on another scale, and are too positive by the electrons that their orbitals miss, as their mean shows. Atoms' moments are Hirshfeld's. A slab's gap and edges are those of the whole thin slab at its k-points, surface states and underside included, so they aren't the material's own. Those points omit Γ, so they can overstate even the slab's gap, and serve only to compare states. The dipole is the whole cell's, and is positive where its positive end is on top.", "in_order": [{"state": "the surface before the step", "is": "a minimum", "energy_eV": 0.0, "lengths_Å": {"H147–Si10": 3.4, "Ge146–Ge7": 4.33, "Ge146–H147": 1.53}, "stiff_vibrations_per_cm": [2111, 2134, 2141], "bonded_neighbours_Å": {"Ge7": "Si8 2.42, Si19 2.46, Si23 2.47", "Si10": "Si9 2.34, Si22 2.39, Si26 2.39", "Ge146": "H149 1.52, H148 1.53, H147 1.53, Si11 2.38", "H147": "Ge146 1.53"}, "loewdin_charges_e": {"Ge7": -0.18, "Si10": -0.12, "Ge146": 0.25, "H147": -0.03, "mean of all atoms": 0.04}, "gap_eV": {"r²SCAN+rVV10": 0.65, "HSE06-D3(BJ)": 1.02}, "band_edges_from_the_vacuum_eV": {"r²SCAN+rVV10": {"highest_filled": -5.29, "lowest_empty": -4.65}, "HSE06-D3(BJ)": {"highest_filled": -5.46, "lowest_empty": -4.44}}, "dipole_e_Å": -0.22}, {"state": "the path's start", "is": "a minimum", "energy_eV": 0.12, "lengths_Å": {"H147–Si10": 3.71, "Ge146–Ge7": 4.31, "Ge146–H147": 1.53}}, {"state": "saddle 1", "is": "a saddle", "energy_eV": 0.65, "lengths_Å": {"H147–Si10": 1.69, "Ge146–Ge7": 4.4, "Ge146–H147": 1.96}, "angles_deg": {"Ge146–H147–Si10": 159, "H147–Ge146–Ge7": 107}, "imaginary_wavenumber_per_cm": 817, "stiff_vibrations_per_cm": [2071, 2103], "bonded_neighbours_Å": {"Ge7": "Si8 2.42, Si19 2.46, Si23 2.48", "Si10": "H147 1.69, Si26 2.34, Si22 2.34, Si9 2.42", "Ge146": "H149 1.53, H148 1.53, H147 1.96, Si11 2.41", "H147": "Si10 1.69, Ge146 1.96"}, "loewdin_charges_e": {"Ge7": -0.19, "Si10": 0.14, "Ge146": 0.22, "H147": -0.06, "mean of all atoms": 0.04}, "moments_muB": {"cell": 2.0, "Si9": 0.62, "Ge146": 0.34, "Si10": 0.26}, "gap_eV": {"r²SCAN+rVV10": 0.56, "HSE06-D3(BJ)": 0.88}, "dipole_e_Å": -0.13}, {"state": "intermediate 1", "is": "a minimum", "energy_eV": 0.24, "lengths_Å": {"H147–Si10": 1.49, "Ge146–Ge7": 4.3, "Ge146–H147": 3.76}}, {"state": "intermediate 2", "is": "a minimum", "energy_eV": 0.24, "lengths_Å": {"H147–Si10": 1.49, "Ge146–Ge7": 4.01, "Ge146–H147": 4.05}}, {"state": "saddle 2", "is": "a saddle", "energy_eV": 0.26, "lengths_Å": {"H147–Si10": 1.49, "Ge146–Ge7": 3.43, "Ge146–H147": 4.17}, "angles_deg": {"Ge146–H147–Si10": 121, "H147–Ge146–Ge7": 105}, "imaginary_wavenumber_per_cm": 39, "stiff_vibrations_per_cm": [2050, 2086, 2174], "bonded_neighbours_Å": {"Ge7": "Si8 2.43, Si23 2.46, Si19 2.49", "Si10": "H147 1.49, Si26 2.36, Si22 2.36, Si9 2.38", "Ge146": "H148 1.54, H149 1.54, Si11 2.36", "H147": "Si10 1.49"}, "loewdin_charges_e": {"Ge7": -0.16, "Si10": 0.18, "Ge146": 0.16, "H147": -0.04, "mean of all atoms": 0.04}, "moments_muB": {"cell": 0.0, "Si9": 0.58, "Ge146": -0.58}, "gap_eV": {"r²SCAN+rVV10": 0.49, "HSE06-D3(BJ)": 0.81}, "dipole_e_Å": -0.18}, {"state": "the path's end", "is": "a minimum", "energy_eV": -0.58, "lengths_Å": {"H147–Si10": 1.49, "Ge146–Ge7": 2.52, "Ge146–H147": 4.42}, "stiff_vibrations_per_cm": [2049, 2078, 2168], "bonded_neighbours_Å": {"Ge7": "Si23 2.40, Si8 2.44, Si19 2.45, Ge146 2.52", "Si10": "H147 1.49, Si26 2.36, Si22 2.36, Si9 2.39", "Ge146": "H148 1.54, H149 1.54, Si11 2.46, Ge7 2.52", "H147": "Si10 1.49"}, "loewdin_charges_e": {"Ge7": -0.06, "Si10": 0.18, "Ge146": 0.23, "H147": -0.04, "mean of all atoms": 0.04}, "moments_muB": {"cell": 2.0, "Si8": 0.58, "Si9": 0.58}, "gap_eV": {"r²SCAN+rVV10": 0.61, "HSE06-D3(BJ)": 0.95}, "dipole_e_Å": -0.08}]}, "structures": {"about": "Positions in Å of the reacting groups and the atoms that hold them, with the vacuum along +z. The slab is periodic in its plane, so two bonded atoms may be printed a cell apart. The minima and saddles are r²SCAN+rVV10's.", "the path's start": "Ge7 8.22 3.86 15.38; Si8 10.50 3.81 14.56; Si9 0.70 7.69 14.81; Si10 3.00 7.69 14.88; Si11 8.33 7.68 14.97; Si19 7.78 2.02 13.81; Si22 3.75 5.78 13.76; Si23 7.80 5.71 13.80; Si26 3.75 9.60 13.76; Ge146 7.48 7.70 17.19; H147 5.95 7.71 17.14; H148 7.92 6.45 17.95; H149 7.95 8.93 17.95", "saddle 1": "Ge7 8.20 3.87 15.37; Si8 10.48 3.81 14.56; Si9 0.81 7.69 14.95; Si10 3.23 7.69 14.96; Si11 8.13 7.69 14.94; Si19 7.77 2.02 13.81; Si22 3.76 5.78 13.70; Si23 7.78 5.69 13.75; Si26 3.76 9.59 13.70; Ge146 6.42 7.69 16.63; H147 4.56 7.69 16.02; H148 6.36 6.45 17.52; H149 6.36 8.94 17.52", "saddle 2": "Ge7 8.22 3.95 15.38; Si8 10.51 3.82 14.57; Si9 0.67 7.69 14.89; Si10 3.05 7.69 15.00; Si11 8.34 7.65 14.96; Si19 7.76 2.04 13.85; Si22 3.75 5.80 13.76; Si23 7.81 5.72 13.72; Si26 3.74 9.58 13.76; Ge146 7.62 6.88 17.07; H147 3.60 7.69 16.38; H148 8.04 7.64 18.34; H149 6.11 6.64 17.11", "the path's end": "Ge7 8.41 4.07 15.04; Si8 10.84 3.88 14.93; Si9 0.68 7.68 14.90; Si10 3.06 7.69 15.00; Si11 8.37 7.52 14.97; Si19 7.74 2.01 13.89; Si22 3.77 5.80 13.76; Si23 7.86 5.79 13.47; Si26 3.73 9.58 13.76; Ge146 7.64 5.86 16.63; H147 3.62 7.69 16.38; H148 8.13 5.87 18.08; H149 6.10 5.81 16.65"}, "notes_on_the_results": {"doubts": ["In at least one state a bare dimer is flat, with opposed spins, where the clean face's are buckled. ", "The program warned of the lowest product in HSE06-D3(BJ) (dispersion reference change).", "Another proposed path, which might be lower, came to nothing in DFT. The path has a hump, at which no saddle was found.", "The total spin changes between the path's start and saddle 1. The crossing between the spin states wasn't calculated, and may lie higher or slow the step.", "The total spin changes between saddle 1 and intermediate 1. The crossing between the spin states wasn't calculated, and may lie higher or slow the step.", "The total spin changes between saddle 2 and the path's end. The crossing between the spin states wasn't calculated, and may lie higher or slow the step.", "The single point of saddle 1 has a force of 0.17 eV/Å, where the run that made its structure had 0.01."]}, "run_times": ["relaxations with the learned potential PET-MAD and D3(BJ) (149 atoms): 81 s on 8 vCPUs (AMD EPYC).", "r²SCAN+rVV10 relaxation in our DFT code, with the learned potential PET-MAD choosing the steps, 14 runs (149 atoms): 62 to 432 s each on 16 vCPUs (AMD EPYC, Intel Xeon).", "r²SCAN+rVV10 single point in our DFT code, with a search for lower electronic states, 26 runs (149 atoms): 140 to 806 s each on 16 vCPUs (AMD EPYC, AMD EPYC 9755, Intel Xeon).", "search for the step's paths with the learned potential PET-MAD and D3(BJ) (149 atoms): 5,666 s on 16 vCPUs (AMD EPYC).", "r²SCAN+rVV10 search for saddles and their ends in our DFT code, with the learned potential PET-MAD choosing the steps, 2 runs (149 atoms): 4,814 to 15,851 s each on 16 vCPUs (AMD EPYC).", "rev-vdW-DF2 single point in our DFT code, with a search for lower electronic states, 2 runs (149 atoms): 118 to 141 s each on 16 vCPUs (AMD EPYC, Intel Xeon).", "RPBE single point in our DFT code, with a search for lower electronic states, 2 runs (149 atoms): 98 to 112 s each on 16 vCPUs (AMD EPYC, Intel Xeon).", "HSE06-D3(BJ) single point in our DFT code, with a search for lower electronic states (149 atoms): 24 s on one H200.", "rev-vdW-DF2 single points on 3 structures in our DFT code, with a search for lower electronic states (149 atoms): 739 s on 16 vCPUs (AMD EPYC).", "RPBE single points on 3 structures in our DFT code, with a search for lower electronic states (149 atoms): 742 s on 16 vCPUs (Intel Xeon).", "HSE06-D3(BJ) single points on 3 structures in our DFT code, with a search for lower electronic states (149 atoms): 63 s on one H200.", "r²SCAN+rVV10 force constants by finite differences in our DFT code, 4 runs (149 atoms): 1,691 to 4,107 s each on 16 vCPUs (AMD EPYC, Intel Xeon).", "search for the lowest product with the learned potential PET-MAD and D3(BJ) (149 atoms): 569 s on 16 vCPUs (AMD EPYC).", "HSE06-D3(BJ) single point in our DFT code, with a search for lower electronic states (149 atoms): 826 s on 16 vCPUs (Intel Xeon)."]}